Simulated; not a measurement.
{"series": "exchange with a surface group, as the face changes (reaction: Ga(CH₃)₃(g) + H* → Ga(CH₃)₂* + CH₄(g); crystal: Si; cover of the other sites: H; at a surface Si atom)", "what_changes": "the face", "about": "These values are gathered from the members' own records, and the series may have further members that aren't given here. A pair of members is compared in the methods that have both. The methods disagree on it if two put it in opposite orders, each by more than any stated margin, and it's otherwise too close to tell if one is within that margin. Signs are counted likewise. A percentage is null where the mean size is within the margin. Agreement between methods doesn't show that they're right.", "quantities": [{"quantity": "the barrier from the lowest earlier minimum on the surface to the saddle, in eV", "methods_and_checks": ["Plane-wave PAW DFT on slabs in VASP 6.6.1, with no zero-point terms. A learned potential proposed the structures, r²SCAN+rVV10 converged them, and any other method is a single point on those. This sort of step hasn't been checked against measurements. Where 17 of our saddles' energies from the gas were set against experiments, mostly for small molecules on silicon and metals, r²SCAN+rVV10 was off by 0.38 eV on average (70% of their mean size), and too low in 16. On the same structures the error was 0.30 eV (55%) in rev-vdW-DF2, 0.28 eV (51%) in RPBE. These checks, and any counts of repeated searches, are from calculations in our DFT code, another code. On our DFT code's structures for 81 cases, VASP's barriers and energies differed from that code's by a mean 0.016 eV in r²SCAN+rVV10 (1.4% of their mean size), by 0.009 eV or less in HSE06-D3(BJ) and RPBE (under 1%), and by 0.031 eV in rev-vdW-DF2 (3%). In the 38 quickest of 64 cases that were repeated whole, r²SCAN+rVV10's values differed by a median 0.013 eV (1%). But three of those searches ended with another path or site, and had values up to fourfold, or 1.5 eV, apart. RPBE has no dispersion term, so can put a state that dispersion binds, as it does a large adsorbed molecule, far too high. The methods' agreement is therefore also counted without it. A value “on a cluster” is a hybrid's on the slab, corrected to the named method on a cluster that is cut from it, and so isn't independent of that hybrid's."], "members": [{"member": "(001)-2×1", "r²SCAN+rVV10": 1.03, "CCSD(T) on a cluster": 1.31, "HSE06-D3(BJ)": 1.09, "rev-vdW-DF2": 1.0, "RPBE": 1.18, "ωB97M-V on a cluster": 1.36}, {"member": "(110)", "r²SCAN+rVV10": 1.23, "CCSD(T) on a cluster": 1.53, "HSE06-D3(BJ)": 1.3, "rev-vdW-DF2": 1.21, "RPBE": 1.43, "ωB97M-V on a cluster": 1.58}], "agreement": {"margin": 0.03, "all methods but CCSD(T) on a cluster and RPBE and ωB97M-V on a cluster": {"on_each_member's_sign": {"agree": 2, "disagree": 0}, "on_each_pair's_order": {"agree": 1, "disagree": 0}}, "all methods": {"on_each_member's_sign": {"agree": 2, "disagree": 0}, "on_each_pair's_order": {"agree": 1, "disagree": 0}}, "HSE06-D3(BJ) against r²SCAN+rVV10": {"on_each_member's_sign": {"agree": 2, "disagree": 0}, "on_each_pair's_order": {"agree": 1, "disagree": 0}, "mean_difference": 0.065, "mean_absolute_difference_as_percent_of_the_mean_size": 5.8, "mean_absolute_difference_in_changes_between_members_as_percent_of_their_mean_size": 5.0}, "rev-vdW-DF2 against r²SCAN+rVV10": {"on_each_member's_sign": {"agree": 2, "disagree": 0}, "on_each_pair's_order": {"agree": 1, "disagree": 0}, "mean_difference": -0.025, "mean_absolute_difference_as_percent_of_the_mean_size": 2.2, "mean_absolute_difference_in_changes_between_members_as_percent_of_their_mean_size": 5.0}, "CCSD(T) on a cluster against r²SCAN+rVV10": {"on_each_member's_sign": {"agree": 2, "disagree": 0}, "on_each_pair's_order": {"agree": 1, "disagree": 0}, "mean_difference": 0.29, "mean_absolute_difference_as_percent_of_the_mean_size": 25.7, "mean_absolute_difference_in_changes_between_members_as_percent_of_their_mean_size": 10.0}, "RPBE against r²SCAN+rVV10": {"on_each_member's_sign": {"agree": 2, "disagree": 0}, "on_each_pair's_order": {"agree": 1, "disagree": 0}, "mean_difference": 0.175, "mean_absolute_difference_as_percent_of_the_mean_size": 15.5, "mean_absolute_difference_in_changes_between_members_as_percent_of_their_mean_size": 25.0}, "ωB97M-V on a cluster against r²SCAN+rVV10": {"on_each_member's_sign": {"agree": 2, "disagree": 0}, "on_each_pair's_order": {"agree": 1, "disagree": 0}, "mean_difference": 0.34, "mean_absolute_difference_as_percent_of_the_mean_size": 30.1, "mean_absolute_difference_in_changes_between_members_as_percent_of_their_mean_size": 10.0}}}, {"quantity": "the largest rise on the whole way from the reactants to the products, any desorption included, in eV", "methods_and_checks": ["Plane-wave PAW DFT on slabs in VASP 6.6.1, with no zero-point terms. A learned potential proposed the structures, r²SCAN+rVV10 converged them, and any other method is a single point on those. This sort of step hasn't been checked against measurements. Where 17 of our saddles' energies from the gas were set against experiments, mostly for small molecules on silicon and metals, r²SCAN+rVV10 was off by 0.38 eV on average (70% of their mean size), and too low in 16. On the same structures the error was 0.30 eV (55%) in rev-vdW-DF2, 0.28 eV (51%) in RPBE. These checks, and any counts of repeated searches, are from calculations in our DFT code, another code. On our DFT code's structures for 81 cases, VASP's barriers and energies differed from that code's by a mean 0.016 eV in r²SCAN+rVV10 (1.4% of their mean size), by 0.009 eV or less in HSE06-D3(BJ) and RPBE (under 1%), and by 0.031 eV in rev-vdW-DF2 (3%). In the 38 quickest of 64 cases that were repeated whole, r²SCAN+rVV10's values differed by a median 0.013 eV (1%). But three of those searches ended with another path or site, and had values up to fourfold, or 1.5 eV, apart. RPBE has no dispersion term, so can put a state that dispersion binds, as it does a large adsorbed molecule, far too high. The methods' agreement is therefore also counted without it. A value “on a cluster” is a hybrid's on the slab, corrected to the named method on a cluster that is cut from it, and so isn't independent of that hybrid's."], "members": [{"member": "(001)-2×1", "r²SCAN+rVV10": 1.03, "CCSD(T) on a cluster": 1.31, "HSE06-D3(BJ)": 1.09, "rev-vdW-DF2": 1.0, "RPBE": 1.44, "ωB97M-V on a cluster": 1.36}, {"member": "(110)", "r²SCAN+rVV10": 1.23, "CCSD(T) on a cluster": 1.53, "HSE06-D3(BJ)": 1.3, "rev-vdW-DF2": 1.21, "RPBE": 1.67, "ωB97M-V on a cluster": 1.58}], "agreement": {"margin": 0.03, "all methods but CCSD(T) on a cluster and RPBE and ωB97M-V on a cluster": {"on_each_member's_sign": {"agree": 2, "disagree": 0}, "on_each_pair's_order": {"agree": 1, "disagree": 0}}, "all methods": {"on_each_member's_sign": {"agree": 2, "disagree": 0}, "on_each_pair's_order": {"agree": 1, "disagree": 0}}, "HSE06-D3(BJ) against r²SCAN+rVV10": {"on_each_member's_sign": {"agree": 2, "disagree": 0}, "on_each_pair's_order": {"agree": 1, "disagree": 0}, "mean_difference": 0.065, "mean_absolute_difference_as_percent_of_the_mean_size": 5.8, "mean_absolute_difference_in_changes_between_members_as_percent_of_their_mean_size": 5.0}, "rev-vdW-DF2 against r²SCAN+rVV10": {"on_each_member's_sign": {"agree": 2, "disagree": 0}, "on_each_pair's_order": {"agree": 1, "disagree": 0}, "mean_difference": -0.025, "mean_absolute_difference_as_percent_of_the_mean_size": 2.2, "mean_absolute_difference_in_changes_between_members_as_percent_of_their_mean_size": 5.0}, "CCSD(T) on a cluster against r²SCAN+rVV10": {"on_each_member's_sign": {"agree": 2, "disagree": 0}, "on_each_pair's_order": {"agree": 1, "disagree": 0}, "mean_difference": 0.29, "mean_absolute_difference_as_percent_of_the_mean_size": 25.7, "mean_absolute_difference_in_changes_between_members_as_percent_of_their_mean_size": 10.0}, "RPBE against r²SCAN+rVV10": {"on_each_member's_sign": {"agree": 2, "disagree": 0}, "on_each_pair's_order": {"agree": 1, "disagree": 0}, "mean_difference": 0.425, "mean_absolute_difference_as_percent_of_the_mean_size": 37.6, "mean_absolute_difference_in_changes_between_members_as_percent_of_their_mean_size": 15.0}, "ωB97M-V on a cluster against r²SCAN+rVV10": {"on_each_member's_sign": {"agree": 2, "disagree": 0}, "on_each_pair's_order": {"agree": 1, "disagree": 0}, "mean_difference": 0.34, "mean_absolute_difference_as_percent_of_the_mean_size": 30.1, "mean_absolute_difference_in_changes_between_members_as_percent_of_their_mean_size": 10.0}}}, {"quantity": "the saddle's energy from the gas, in eV", "methods_and_checks": ["Plane-wave PAW DFT on slabs in VASP 6.6.1, with no zero-point terms. A learned potential proposed the structures, r²SCAN+rVV10 converged them, and any other method is a single point on those. This sort of step hasn't been checked against measurements. Where 17 of our saddles' energies from the gas were set against experiments, mostly for small molecules on silicon and metals, r²SCAN+rVV10 was off by 0.38 eV on average (70% of their mean size), and too low in 16. On the same structures the error was 0.30 eV (55%) in rev-vdW-DF2, 0.28 eV (51%) in RPBE. These checks, and any counts of repeated searches, are from calculations in our DFT code, another code. On our DFT code's structures for 81 cases, VASP's barriers and energies differed from that code's by a mean 0.016 eV in r²SCAN+rVV10 (1.4% of their mean size), by 0.009 eV or less in HSE06-D3(BJ) and RPBE (under 1%), and by 0.031 eV in rev-vdW-DF2 (3%). In the 38 quickest of 64 cases that were repeated whole, r²SCAN+rVV10's values differed by a median 0.013 eV (1%). But three of those searches ended with another path or site, and had values up to fourfold, or 1.5 eV, apart. RPBE has no dispersion term, so can put a state that dispersion binds, as it does a large adsorbed molecule, far too high. The methods' agreement is therefore also counted without it. A value “on a cluster” is a hybrid's on the slab, corrected to the named method on a cluster that is cut from it, and so isn't independent of that hybrid's."], "members": [{"member": "(001)-2×1", "r²SCAN+rVV10": 0.58, "CCSD(T) on a cluster": 0.8, "HSE06-D3(BJ)": 0.54, "rev-vdW-DF2": 0.56, "RPBE": 1.44, "ωB97M-V on a cluster": 0.87}, {"member": "(110)", "r²SCAN+rVV10": 0.81, "CCSD(T) on a cluster": 1.06, "HSE06-D3(BJ)": 0.79, "rev-vdW-DF2": 0.8, "RPBE": 1.67, "ωB97M-V on a cluster": 1.12}], "agreement": {"margin": 0.03, "all methods but CCSD(T) on a cluster and RPBE and ωB97M-V on a cluster": {"on_each_member's_sign": {"agree": 2, "disagree": 0}, "on_each_pair's_order": {"agree": 1, "disagree": 0}}, "all methods": {"on_each_member's_sign": {"agree": 2, "disagree": 0}, "on_each_pair's_order": {"agree": 1, "disagree": 0}}, "HSE06-D3(BJ) against r²SCAN+rVV10": {"on_each_member's_sign": {"agree": 2, "disagree": 0}, "on_each_pair's_order": {"agree": 1, "disagree": 0}, "mean_difference": -0.03, "mean_absolute_difference_as_percent_of_the_mean_size": 4.3, "mean_absolute_difference_in_changes_between_members_as_percent_of_their_mean_size": 8.7}, "rev-vdW-DF2 against r²SCAN+rVV10": {"on_each_member's_sign": {"agree": 2, "disagree": 0}, "on_each_pair's_order": {"agree": 1, "disagree": 0}, "mean_difference": -0.015, "mean_absolute_difference_as_percent_of_the_mean_size": 2.2, "mean_absolute_difference_in_changes_between_members_as_percent_of_their_mean_size": 4.3}, "CCSD(T) on a cluster against r²SCAN+rVV10": {"on_each_member's_sign": {"agree": 2, "disagree": 0}, "on_each_pair's_order": {"agree": 1, "disagree": 0}, "mean_difference": 0.235, "mean_absolute_difference_as_percent_of_the_mean_size": 33.8, "mean_absolute_difference_in_changes_between_members_as_percent_of_their_mean_size": 13.0}, "RPBE against r²SCAN+rVV10": {"on_each_member's_sign": {"agree": 2, "disagree": 0}, "on_each_pair's_order": {"agree": 1, "disagree": 0}, "mean_difference": 0.86, "mean_absolute_difference_as_percent_of_the_mean_size": 123.7, "mean_absolute_difference_in_changes_between_members_as_percent_of_their_mean_size": 0.0}, "ωB97M-V on a cluster against r²SCAN+rVV10": {"on_each_member's_sign": {"agree": 2, "disagree": 0}, "on_each_pair's_order": {"agree": 1, "disagree": 0}, "mean_difference": 0.3, "mean_absolute_difference_as_percent_of_the_mean_size": 43.2, "mean_absolute_difference_in_changes_between_members_as_percent_of_their_mean_size": 8.7}}}, {"quantity": "the adsorption energy, in eV", "methods_and_checks": ["Plane-wave PAW DFT on slabs in VASP 6.6.1, with no zero-point terms. A learned potential proposed the structures, r²SCAN+rVV10 converged them, and any other method is a single point on those. This sort of step hasn't been checked against measurements. Where 17 of our saddles' energies from the gas were set against experiments, mostly for small molecules on silicon and metals, r²SCAN+rVV10 was off by 0.38 eV on average (70% of their mean size), and too low in 16. On the same structures the error was 0.30 eV (55%) in rev-vdW-DF2, 0.28 eV (51%) in RPBE. These checks, and any counts of repeated searches, are from calculations in our DFT code, another code. On our DFT code's structures for 81 cases, VASP's barriers and energies differed from that code's by a mean 0.016 eV in r²SCAN+rVV10 (1.4% of their mean size), by 0.009 eV or less in HSE06-D3(BJ) and RPBE (under 1%), and by 0.031 eV in rev-vdW-DF2 (3%). In the 38 quickest of 64 cases that were repeated whole, r²SCAN+rVV10's values differed by a median 0.013 eV (1%). But three of those searches ended with another path or site, and had values up to fourfold, or 1.5 eV, apart. RPBE has no dispersion term, so can put a state that dispersion binds, as it does a large adsorbed molecule, far too high. The methods' agreement is therefore also counted without it. A value “on a cluster” is a hybrid's on the slab, corrected to the named method on a cluster that is cut from it, and so isn't independent of that hybrid's."], "members": [{"member": "(001)-2×1", "r²SCAN+rVV10": -0.45, "CCSD(T) on a cluster": -0.51, "HSE06-D3(BJ)": -0.54, "rev-vdW-DF2": -0.44, "RPBE": 0.26, "ωB97M-V on a cluster": -0.49}, {"member": "(110)", "r²SCAN+rVV10": -0.42, "CCSD(T) on a cluster": -0.47, "HSE06-D3(BJ)": -0.5, "rev-vdW-DF2": -0.41, "RPBE": 0.24, "ωB97M-V on a cluster": -0.46}], "agreement": {"margin": 0.03, "all methods but CCSD(T) on a cluster and RPBE and ωB97M-V on a cluster": {"on_each_member's_sign": {"agree": 2, "disagree": 0}, "on_each_pair's_order": {"agree": 0, "disagree": 0, "too_close_to_tell": 1}}, "all methods": {"on_each_member's_sign": {"agree": 0, "disagree": 2}, "on_each_pair's_order": {"agree": 0, "disagree": 0, "too_close_to_tell": 1}}, "HSE06-D3(BJ) against r²SCAN+rVV10": {"on_each_member's_sign": {"agree": 2, "disagree": 0}, "on_each_pair's_order": {"agree": 0, "disagree": 0, "too_close_to_tell": 1}, "mean_difference": -0.085, "mean_absolute_difference_as_percent_of_the_mean_size": 19.5, "mean_absolute_difference_in_changes_between_members_as_percent_of_their_mean_size": 33.3}, "rev-vdW-DF2 against r²SCAN+rVV10": {"on_each_member's_sign": {"agree": 2, "disagree": 0}, "on_each_pair's_order": {"agree": 0, "disagree": 0, "too_close_to_tell": 1}, "mean_difference": 0.01, "mean_absolute_difference_as_percent_of_the_mean_size": 2.3, "mean_absolute_difference_in_changes_between_members_as_percent_of_their_mean_size": 0.0}, "CCSD(T) on a cluster against r²SCAN+rVV10": {"on_each_member's_sign": {"agree": 2, "disagree": 0}, "on_each_pair's_order": {"agree": 0, "disagree": 0, "too_close_to_tell": 1}, "mean_difference": -0.055, "mean_absolute_difference_as_percent_of_the_mean_size": 12.6, "mean_absolute_difference_in_changes_between_members_as_percent_of_their_mean_size": 33.3}, "RPBE against r²SCAN+rVV10": {"on_each_member's_sign": {"agree": 0, "disagree": 2}, "on_each_pair's_order": {"agree": 0, "disagree": 0, "too_close_to_tell": 1}, "mean_difference": 0.685, "mean_absolute_difference_as_percent_of_the_mean_size": 157.5, "mean_absolute_difference_in_changes_between_members_as_percent_of_their_mean_size": 166.7}, "ωB97M-V on a cluster against r²SCAN+rVV10": {"on_each_member's_sign": {"agree": 2, "disagree": 0}, "on_each_pair's_order": {"agree": 0, "disagree": 0, "too_close_to_tell": 1}, "mean_difference": -0.04, "mean_absolute_difference_as_percent_of_the_mean_size": 9.2, "mean_absolute_difference_in_changes_between_members_as_percent_of_their_mean_size": 0.0}}}, {"quantity": "the reaction energy, in eV", "methods_and_checks": ["Plane-wave PAW DFT on slabs in VASP 6.6.1, with no zero-point terms. A learned potential proposed the structures, r²SCAN+rVV10 converged them, and any other method is a single point on those. This sort of step hasn't been checked against measurements. Where 17 of our saddles' energies from the gas were set against experiments, mostly for small molecules on silicon and metals, r²SCAN+rVV10 was off by 0.38 eV on average (70% of their mean size), and too low in 16. On the same structures the error was 0.30 eV (55%) in rev-vdW-DF2, 0.28 eV (51%) in RPBE. These checks, and any counts of repeated searches, are from calculations in our DFT code, another code. On our DFT code's structures for 81 cases, VASP's barriers and energies differed from that code's by a mean 0.016 eV in r²SCAN+rVV10 (1.4% of their mean size), by 0.009 eV or less in HSE06-D3(BJ) and RPBE (under 1%), and by 0.031 eV in rev-vdW-DF2 (3%). In the 38 quickest of 64 cases that were repeated whole, r²SCAN+rVV10's values differed by a median 0.013 eV (1%). But three of those searches ended with another path or site, and had values up to fourfold, or 1.5 eV, apart. RPBE has no dispersion term, so can put a state that dispersion binds, as it does a large adsorbed molecule, far too high. The methods' agreement is therefore also counted without it. A value “on a cluster” is a hybrid's on the slab, corrected to the named method on a cluster that is cut from it, and so isn't independent of that hybrid's."], "members": [{"member": "(001)-2×1", "r²SCAN+rVV10": -0.94, "CCSD(T) on a cluster": -0.96, "HSE06-D3(BJ)": -1.07, "rev-vdW-DF2": -0.95, "RPBE": -0.62, "ωB97M-V on a cluster": -0.92}, {"member": "(110)", "r²SCAN+rVV10": -0.86, "CCSD(T) on a cluster": -0.85, "HSE06-D3(BJ)": -0.96, "rev-vdW-DF2": -0.84, "RPBE": -0.45, "ωB97M-V on a cluster": -0.82}], "agreement": {"margin": 0.03, "all methods but CCSD(T) on a cluster and RPBE and ωB97M-V on a cluster": {"on_each_member's_sign": {"agree": 2, "disagree": 0}, "on_each_pair's_order": {"agree": 1, "disagree": 0}}, "all methods": {"on_each_member's_sign": {"agree": 2, "disagree": 0}, "on_each_pair's_order": {"agree": 1, "disagree": 0}}, "HSE06-D3(BJ) against r²SCAN+rVV10": {"on_each_member's_sign": {"agree": 2, "disagree": 0}, "on_each_pair's_order": {"agree": 1, "disagree": 0}, "mean_difference": -0.115, "mean_absolute_difference_as_percent_of_the_mean_size": 12.8, "mean_absolute_difference_in_changes_between_members_as_percent_of_their_mean_size": 37.5}, "rev-vdW-DF2 against r²SCAN+rVV10": {"on_each_member's_sign": {"agree": 2, "disagree": 0}, "on_each_pair's_order": {"agree": 1, "disagree": 0}, "mean_difference": 0.005, "mean_absolute_difference_as_percent_of_the_mean_size": 1.7, "mean_absolute_difference_in_changes_between_members_as_percent_of_their_mean_size": 37.5}, "CCSD(T) on a cluster against r²SCAN+rVV10": {"on_each_member's_sign": {"agree": 2, "disagree": 0}, "on_each_pair's_order": {"agree": 1, "disagree": 0}, "mean_difference": -0.005, "mean_absolute_difference_as_percent_of_the_mean_size": 1.7, "mean_absolute_difference_in_changes_between_members_as_percent_of_their_mean_size": 37.5}, "RPBE against r²SCAN+rVV10": {"on_each_member's_sign": {"agree": 2, "disagree": 0}, "on_each_pair's_order": {"agree": 1, "disagree": 0}, "mean_difference": 0.365, "mean_absolute_difference_as_percent_of_the_mean_size": 40.6, "mean_absolute_difference_in_changes_between_members_as_percent_of_their_mean_size": 112.5}, "ωB97M-V on a cluster against r²SCAN+rVV10": {"on_each_member's_sign": {"agree": 2, "disagree": 0}, "on_each_pair's_order": {"agree": 1, "disagree": 0}, "mean_difference": 0.03, "mean_absolute_difference_as_percent_of_the_mean_size": 3.3, "mean_absolute_difference_in_changes_between_members_as_percent_of_their_mean_size": 25.0}}}]}